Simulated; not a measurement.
{"formula": "LaRuAl4", "space_group": "Pmma", "property": "Bader charges", "method": {"name": "r²SCAN, with Bader's analysis of the density", "program": "our DFT code", "known_error": "In our tests on over 100 crystals, our DFT code's and VASP's mean charges of an element differed by 0.01 e in the median, and by about 0.3 e at most, in perchlorates, where our DFT code's match a calculation with all the electrons."}, "notes": ["Sites are numbered by element in the order of the structure's list, and are given only where an element's atoms differ by 0.05 e or more.", "A Bader charge is not an oxidation state: in a salt it's usually smaller, and in an alloy it also counts how the atoms share the space.", "Our own script averages the atoms' charges, and gives any maximum of the density on a bond between two like atoms of a non-metal or metalloid to those atoms.", "Electrons between the atoms, as in an electride, count as an atom's unless the density has a maximum there."], "values": {"mean_charges_e": {"La": 1.3, "Ru": -4.63, "Al": 0.83}, "charges_of_unlike_sites_e": {"Al1": 1.51, "Al2": 0.63, "Al3": 0.6}, "mean_basin_volumes_Å3": {"La": 23.1, "Ru": 36.8, "Al": 13.9}}, "structure": {"cell": {"a": 7.804, "b": 4.173, "c": 7.093}, "sites": [["La", "2e", 0.25, 0, 0.3786], ["Ru", "2e", 0.25, 0, 0.8095], ["Al", "2a", 0, 0, 0], ["Al", "2f", 0.25, 0.5, 0.0397], ["Al", "4j", 0.0688, 0.5, 0.7057]], "relaxed_in": "r²SCAN", "starting_structure": "a calculated one from the Alexandria database"}, "ground_state": {"method": "r²SCAN", "program": "our DFT code", "energy_above_hull_meV_per_atom": 37, "magnetic_order": "none"}, "run_times": {"this_property": ["Our DFT code, r²SCAN single point with Bader charges (12 atoms, 400 k-points): 13 s on 16 vCPUs (AMD EPYC)."]}}